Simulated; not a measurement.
{"series": "The residual resistivity of amorphous Ru–Si–O with about 25 at.% O", "what_changes": "the share of Si, in place of Ru", "about": "These values are gathered from the members' own records, and the series may have further members that aren't given here. A pair of members is compared in the methods that have both. The methods disagree on it if two put it in opposite orders, each by more than any stated margin, and it's otherwise too close to tell if one is within that margin. Signs are counted likewise. A percentage is null where the mean size is within the margin. Agreement between methods doesn't show that they're right.", "quantities": [{"quantity": "the residual resistivity, in µΩ·cm", "methods_and_checks": ["The Kubo–Greenwood formula on plane-wave DFT in VASP, with our own extrapolation from an added scattering rate η to none, in three glasses of about 140 atoms that a learned potential quenched, with their atoms at rest after relaxations by a learned potential and then PBEsol. The cells' scatter leaves a value unsure by several per cent or more, in all the methods alike, so close members' order is unsure. We haven't tested the size of the glass's cell, or the speed of its quench. This method missed its lab check on glasses. r²SCAN (or PBEsol, for one with moments) was off by a factor of 1.5 on average, where our limit for passing is 1.35, against the measured resistivities of 14 amorphous alloys of transition metals with Si, Al or N. It was too low for 12 of them, and sevenfold too low for the richest in Si. It also put two of Ti with Si in the wrong order, among three pairs that differ only in composition. All were of two elements, only one had N, and none had Cu, Ru, Rh, Ir, B, C, O or two transition metals."], "members": [{"member": "15.0 at.% Si", "note": "Its elements have begun to part, on the scale of the whole cell, so the value may depend on the cell's size. A relaxation stopped early, with forces of up to 0.23 eV/Å and pressures of up to 0.1 GPa.", "r²SCAN": 199.0, "PBEsol": 192.0, "LDA": 190.0}, {"member": "30.0 at.% Si", "note": "Above about 300 µΩ·cm, localisation and the functionals' too small gaps matter, so the true value may be far higher. Its elements have begun to part, on the scale of the whole cell, so the value may depend on the cell's size.", "r²SCAN": 345.0, "PBEsol": 324.0, "LDA": 321.0}, {"member": "45.0 at.% Si", "note": "Above about 300 µΩ·cm, localisation and the functionals' too small gaps matter, so the true value may be far higher. In our lab check, glasses with 65% of Si or more came out too low, by up to sevenfold. Its elements have begun to part, on the scale of the whole cell, so the value may depend on the cell's size.", "r²SCAN": 828.0, "PBEsol": 747.0, "LDA": 734.0}], "agreement": {"margin": 10.0, "all methods": {"on_each_member's_sign": {"agree": 3, "disagree": 0}, "on_each_pair's_order": {"agree": 3, "disagree": 0}}, "PBEsol against r²SCAN": {"on_each_member's_sign": {"agree": 3, "disagree": 0}, "on_each_pair's_order": {"agree": 3, "disagree": 0}, "mean_difference": -36.3, "mean_absolute_difference_as_percent_of_the_mean_size": 7.9, "mean_absolute_difference_in_changes_between_members_as_percent_of_their_mean_size": 11.8}, "LDA against r²SCAN": {"on_each_member's_sign": {"agree": 3, "disagree": 0}, "on_each_pair's_order": {"agree": 3, "disagree": 0}, "mean_difference": -42.3, "mean_absolute_difference_as_percent_of_the_mean_size": 9.3, "mean_absolute_difference_in_changes_between_members_as_percent_of_their_mean_size": 13.5}}}]}